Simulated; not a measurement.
{"series": "Ions by the loss of X from MoCp2X, in the gas", "what_changes": "the ligand X", "about": "These values are gathered from the members' own records, and the series may have further members that aren't given here. A pair of members is compared in the methods that have both. The methods disagree on it if two put it in opposite orders, each by more than any stated margin, and it's otherwise too close to tell if one is within that margin. Signs are counted likewise. A percentage is null where the mean size is within the margin. Agreement between methods doesn't show that they're right.", "quantities": [{"quantity": "the threshold at 0 K of dissociative attachment, with the electron on what is lost, in eV", "methods_and_checks": ["A threshold is the least energy that an electron has to bring for the parts at rest, with no barrier or resonance calculated, and a negative one means that the step gives out energy. Single points in PySCF, in a triple-zeta basis with diffuse functions (quadruple zeta for CCSD(T)), on ωB97X-D3(BJ) structures, with a shared spin–orbit shift and, unless the value is vertical, zero-point energy. A member may never have been made. Each ion has the lowest form that any start reached. Other isomers weren't searched for, and may lie lower. Thresholds of attachment aren't checked against measurements."], "members": [{"member": "e⁻ + MoCp2H → MoCp2 + H⁻ (X = H)", "ωB97M-V": 1.85, "PBE0-D3(BJ)": 1.99, "r²SCAN-D4": 1.99, "B2GP-PLYP-D3(BJ)": 2.21}, {"member": "e⁻ + MoCp2Me → MoCp2 + CH3⁻ (X = Me)", "ωB97M-V": 1.74, "PBE0-D3(BJ)": 1.8, "r²SCAN-D4": 1.8, "B2GP-PLYP-D3(BJ)": 1.95}, {"member": "e⁻ + MoCp2F → MoCp2 + F⁻ (X = F)", "ωB97M-V": 1.15, "PBE0-D3(BJ)": 1.13, "r²SCAN-D4": 1.33, "B2GP-PLYP-D3(BJ)": 1.16}, {"member": "e⁻ + MoCp2Cl → MoCp2 + Cl⁻ (X = Cl)", "ωB97M-V": -0.09, "PBE0-D3(BJ)": -0.06, "r²SCAN-D4": -0.01, "B2GP-PLYP-D3(BJ)": 0.13}, {"member": "e⁻ + MoCp2Br → MoCp2 + Br⁻ (X = Br)", "ωB97M-V": -0.36, "PBE0-D3(BJ)": -0.32, "r²SCAN-D4": -0.3, "B2GP-PLYP-D3(BJ)": -0.08}, {"member": "e⁻ + MoCp2(NH2) → MoCp2 + NH2⁻ (X = NH2, amido)", "ωB97M-V": 1.66, "PBE0-D3(BJ)": 1.71, "r²SCAN-D4": 1.77, "B2GP-PLYP-D3(BJ)": 1.82}, {"member": "e⁻ + MoCp2(OH) → MoCp2 + OH⁻ (X = OH, hydroxo)", "ωB97M-V": 1.43, "PBE0-D3(BJ)": 1.44, "r²SCAN-D4": 1.57, "B2GP-PLYP-D3(BJ)": 1.49}, {"member": "e⁻ + MoCp2(OMe) → MoCp2 + OCH3⁻ (X = OMe, methoxo)", "ωB97M-V": 1.18, "PBE0-D3(BJ)": 1.15, "r²SCAN-D4": 1.28, "B2GP-PLYP-D3(BJ)": 1.33}], "agreement": {"margin": 0.05, "all methods": {"on_each_member's_sign": {"agree": 7, "disagree": 1}, "on_each_pair's_order": {"agree": 26, "disagree": 0, "too_close_to_tell": 2}}, "PBE0-D3(BJ) against ωB97M-V": {"on_each_member's_sign": {"agree": 8, "disagree": 0}, "on_each_pair's_order": {"agree": 27, "disagree": 0, "too_close_to_tell": 1}, "mean_difference": 0.035, "mean_absolute_difference_as_percent_of_the_mean_size": 4.0, "mean_absolute_difference_in_changes_between_members_as_percent_of_their_mean_size": 6.5}, "r²SCAN-D4 against ωB97M-V": {"on_each_member's_sign": {"agree": 7, "disagree": 0, "too_close_to_tell": 1}, "on_each_pair's_order": {"agree": 26, "disagree": 0, "too_close_to_tell": 2}, "mean_difference": 0.109, "mean_absolute_difference_as_percent_of_the_mean_size": 9.2, "mean_absolute_difference_in_changes_between_members_as_percent_of_their_mean_size": 5.4}, "B2GP-PLYP-D3(BJ) against ωB97M-V": {"on_each_member's_sign": {"agree": 7, "disagree": 1}, "on_each_pair's_order": {"agree": 27, "disagree": 0, "too_close_to_tell": 1}, "mean_difference": 0.181, "mean_absolute_difference_as_percent_of_the_mean_size": 15.3, "mean_absolute_difference_in_changes_between_members_as_percent_of_their_mean_size": 14.4}}}, {"quantity": "the threshold at 0 K of dissociative ionisation, in eV", "methods_and_checks": ["A threshold is the least energy that an electron has to bring for the parts at rest, with no barrier or resonance calculated, and a negative one means that the step gives out energy. Single points in PySCF, in a triple-zeta basis with diffuse functions (quadruple zeta for CCSD(T)), on ωB97X-D3(BJ) structures, with a shared spin–orbit shift and, unless the value is vertical, zero-point energy. A member may never have been made. Each ion has the lowest form that any start reached. Other isomers weren't searched for, and may lie lower. The check that follows covers only the members that are marked as within it. On 16 measured thresholds of dissociative ionisation (of halomethanes, three hydrides and three carbonyls), ωB97M-V is off by a mean of 0.25 eV (2.1%), which passes the limit of 3% that was set beforehand, as do its trends."], "members": [{"member": "e⁻ + MoCp2H → MoCp2⁺ + H + 2 e⁻ (X = H)", "ωB97M-V": 8.48, "PBE0-D3(BJ)": 8.38, "r²SCAN-D4": 8.51, "B2GP-PLYP-D3(BJ)": 8.62}, {"member": "e⁻ + MoCp2Me → MoCp2⁺ + CH3 + 2 e⁻ (X = Me)", "ωB97M-V": 7.66, "PBE0-D3(BJ)": 7.53, "r²SCAN-D4": 7.51, "B2GP-PLYP-D3(BJ)": 7.81}, {"member": "e⁻ + MoCp2F → MoCp2⁺ + F + 2 e⁻ (X = F)", "ωB97M-V": 10.35, "PBE0-D3(BJ)": 10.15, "r²SCAN-D4": 10.46, "B2GP-PLYP-D3(BJ)": 10.42}, {"member": "e⁻ + MoCp2Cl → MoCp2⁺ + Cl + 2 e⁻ (X = Cl)", "ωB97M-V": 9.35, "PBE0-D3(BJ)": 9.26, "r²SCAN-D4": 9.4, "B2GP-PLYP-D3(BJ)": 9.54}, {"member": "e⁻ + MoCp2Br → MoCp2⁺ + Br + 2 e⁻ (X = Br)", "ωB97M-V": 8.74, "PBE0-D3(BJ)": 8.75, "r²SCAN-D4": 8.87, "B2GP-PLYP-D3(BJ)": 9.05}, {"member": "e⁻ + MoCp2(NH2) → MoCp2⁺ + NH2 + 2 e⁻ (X = NH2, amido)", "ωB97M-V": 8.19, "PBE0-D3(BJ)": 8.05, "r²SCAN-D4": 8.14, "B2GP-PLYP-D3(BJ)": 8.36}, {"member": "e⁻ + MoCp2(OH) → MoCp2⁺ + OH + 2 e⁻ (X = OH, hydroxo)", "ωB97M-V": 8.99, "PBE0-D3(BJ)": 8.82, "r²SCAN-D4": 9.02, "B2GP-PLYP-D3(BJ)": 9.13}, {"member": "e⁻ + MoCp2(OMe) → MoCp2⁺ + OCH3 + 2 e⁻ (X = OMe, methoxo)", "ωB97M-V": 8.5, "PBE0-D3(BJ)": 8.33, "r²SCAN-D4": 8.5, "B2GP-PLYP-D3(BJ)": 8.73}], "agreement": {"margin": 0.05, "all methods": {"on_each_member's_sign": {"agree": 8, "disagree": 0}, "on_each_pair's_order": {"agree": 27, "disagree": 0, "too_close_to_tell": 1}}, "PBE0-D3(BJ) against ωB97M-V": {"on_each_member's_sign": {"agree": 8, "disagree": 0}, "on_each_pair's_order": {"agree": 27, "disagree": 0, "too_close_to_tell": 1}, "mean_difference": -0.124, "mean_absolute_difference_as_percent_of_the_mean_size": 1.4, "mean_absolute_difference_in_changes_between_members_as_percent_of_their_mean_size": 7.9}, "r²SCAN-D4 against ωB97M-V": {"on_each_member's_sign": {"agree": 8, "disagree": 0}, "on_each_pair's_order": {"agree": 27, "disagree": 0, "too_close_to_tell": 1}, "mean_difference": 0.0188, "mean_absolute_difference_as_percent_of_the_mean_size": 0.8, "mean_absolute_difference_in_changes_between_members_as_percent_of_their_mean_size": 11.0}, "B2GP-PLYP-D3(BJ) against ωB97M-V": {"on_each_member's_sign": {"agree": 8, "disagree": 0}, "on_each_pair's_order": {"agree": 27, "disagree": 0, "too_close_to_tell": 1}, "mean_difference": 0.175, "mean_absolute_difference_as_percent_of_the_mean_size": 2.0, "mean_absolute_difference_in_changes_between_members_as_percent_of_their_mean_size": 8.7}}}, {"quantity": "the threshold at 0 K of dissociative attachment, with the electron on what remains, in eV", "methods_and_checks": ["A threshold is the least energy that an electron has to bring for the parts at rest, with no barrier or resonance calculated, and a negative one means that the step gives out energy. Single points in PySCF, in a triple-zeta basis with diffuse functions (quadruple zeta for CCSD(T)), on ωB97X-D3(BJ) structures, with a shared spin–orbit shift and, unless the value is vertical, zero-point energy. A member may never have been made. Each ion has the lowest form that any start reached. Other isomers weren't searched for, and may lie lower. Thresholds of attachment aren't checked against measurements."], "members": [{"member": "e⁻ + MoCp2H → MoCp2⁻ + H (X = H)", "ωB97M-V": 2.16, "PBE0-D3(BJ)": 2.09, "r²SCAN-D4": 2.16, "B2GP-PLYP-D3(BJ)": 1.96}, {"member": "e⁻ + MoCp2Me → MoCp2⁻ + CH3 (X = Me)", "ωB97M-V": 1.34, "PBE0-D3(BJ)": 1.24, "r²SCAN-D4": 1.17, "B2GP-PLYP-D3(BJ)": 1.14}, {"member": "e⁻ + MoCp2F → MoCp2⁻ + F (X = F)", "ωB97M-V": 4.03, "PBE0-D3(BJ)": 3.86, "r²SCAN-D4": 4.11, "B2GP-PLYP-D3(BJ)": 3.76}, {"member": "e⁻ + MoCp2Cl → MoCp2⁻ + Cl (X = Cl)", "ωB97M-V": 3.04, "PBE0-D3(BJ)": 2.97, "r²SCAN-D4": 3.06, "B2GP-PLYP-D3(BJ)": 2.87}, {"member": "e⁻ + MoCp2Br → MoCp2⁻ + Br (X = Br)", "ωB97M-V": 2.42, "PBE0-D3(BJ)": 2.45, "r²SCAN-D4": 2.52, "B2GP-PLYP-D3(BJ)": 2.39}, {"member": "e⁻ + MoCp2(NH2) → MoCp2⁻ + NH2 (X = NH2, amido)", "ωB97M-V": 1.88, "PBE0-D3(BJ)": 1.76, "r²SCAN-D4": 1.79, "B2GP-PLYP-D3(BJ)": 1.7}, {"member": "e⁻ + MoCp2(OH) → MoCp2⁻ + OH (X = OH, hydroxo)", "ωB97M-V": 2.68, "PBE0-D3(BJ)": 2.53, "r²SCAN-D4": 2.68, "B2GP-PLYP-D3(BJ)": 2.47}, {"member": "e⁻ + MoCp2(OMe) → MoCp2⁻ + OCH3 (X = OMe, methoxo)", "ωB97M-V": 2.19, "PBE0-D3(BJ)": 2.04, "r²SCAN-D4": 2.16, "B2GP-PLYP-D3(BJ)": 2.07}], "agreement": {"margin": 0.05, "all methods": {"on_each_member's_sign": {"agree": 8, "disagree": 0}, "on_each_pair's_order": {"agree": 27, "disagree": 0, "too_close_to_tell": 1}}, "PBE0-D3(BJ) against ωB97M-V": {"on_each_member's_sign": {"agree": 8, "disagree": 0}, "on_each_pair's_order": {"agree": 27, "disagree": 0, "too_close_to_tell": 1}, "mean_difference": -0.1, "mean_absolute_difference_as_percent_of_the_mean_size": 4.4, "mean_absolute_difference_in_changes_between_members_as_percent_of_their_mean_size": 7.8}, "r²SCAN-D4 against ωB97M-V": {"on_each_member's_sign": {"agree": 8, "disagree": 0}, "on_each_pair's_order": {"agree": 27, "disagree": 0, "too_close_to_tell": 1}, "mean_difference": -0.0112, "mean_absolute_difference_as_percent_of_the_mean_size": 2.5, "mean_absolute_difference_in_changes_between_members_as_percent_of_their_mean_size": 10.9}, "B2GP-PLYP-D3(BJ) against ωB97M-V": {"on_each_member's_sign": {"agree": 8, "disagree": 0}, "on_each_pair's_order": {"agree": 27, "disagree": 0, "too_close_to_tell": 1}, "mean_difference": -0.173, "mean_absolute_difference_as_percent_of_the_mean_size": 7.0, "mean_absolute_difference_in_changes_between_members_as_percent_of_their_mean_size": 8.5}}}]}